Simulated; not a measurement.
{"formula": "MgPtAl2", "space_group": "Cmcm", "property": "optical response and colour of a metal", "method": {"name": "r²SCAN", "program": "dft", "known_error": "In our tests on 21 metals, its reflectance near 633 nm missed the measured one by 4 percentage points in the median, but by 19 to 28 in copper, TiN and AuAl₂, and in an earlier test by 38 in VN."}, "notes": ["The spectrum is that of independent particles, without local fields or spin–orbit coupling. The free electrons' damping isn't calculated, but taken as 0.1 eV. The transitions between bands are smeared by 0.1 eV, and their lifetimes, which would smooth peaks and dips, are left out.", "A reflectance is a flat surface's at normal incidence, and the colour is that of its mirror reflection in daylight. They and ε are means over polarisations. The film is free-standing and has that mean ε, and the sunlight is AM1.5G. The sphere is far smaller than the wavelength, and a value for a range is a mean over photon energy. The dip is the lowest clear local minimum from 390 to 750 nm, and its place is only rough.", "The lowest plasmon is taken as the first energy at which ε₁ rises through zero with an ε₂ under 2, or under 5 if that zero is sharp. The strongest peak of energy loss can lie far higher. Over 8 eV ε₁ often grazes zero, so the plasmon can be many eV wide, and another zero could have counted. Its energy hasn't been tested against measurement."], "structure": {"cell": {"a": 4.035, "b": 9.259, "c": 7.356}, "sites": [["Mg", "4c", 0, 0.0665, 0.25], ["Pt", "4c", 0, 0.7813, 0.25], ["Al", "8f", 0, 0.3527, 0.0533]], "relaxed_in": "r²SCAN", "starting_structure": "a calculated one from the Alexandria database"}, "values": {"unscreened_plasma_energy_of_free_electrons_eV": 6.15, "least_unscreened_plasma_energy_over_polarisations_eV": 4.38, "polarisation_of_plasmon_and_onset": "along c", "lowest_plasmon_eV": 17.61, "interband_onset_eV": null, "reflectance_percent": {"450 nm": 48, "550 nm": 53, "633 nm": 66, "650 nm": 68}, "permittivity_at_633_nm": {"ε1": -9.2, "ε2": 10}, "dip_in_reflectance": {"wavelength_nm": 450, "reflectance_percent": 48}, "interband_ε2": {"0.5 eV": 56, "0.75 eV": 29, "1 eV": 25, "1.25 eV": 28, "1.5 eV": 20, "2 eV": 9.3, "3 eV": 13, "5 eV": 5.8}, "plasmonic_quality_−ε1/ε2_at_633_nm": 0.89, "colour_CIELAB": {"L*": 79, "a*": 7, "b*": 7, "C*": 10}, "sunlight_absorbed_by_an_opaque_piece_percent": 33, "daylight_through_a_10_nm_film_percent": 39, "width_of_hyperbolic_range_eV": 0.0, "absorption_of_a_small_sphere_in_water_um2_per_um3": {"400 to 700 nm": 20, "700 to 1350 nm": 4.1}, "mean_interband_ε2_from_800_to_2500_nm": 29}, "ground_state": {"method": "r²SCAN", "program": "dft", "energy_above_hull_meV_per_atom": 0, "magnetic_order": "none"}, "notes_on_the_results": {"notes": ["The free electrons' plasma energy is 6.15 eV (6.6 along a, 4.4 along b and 7.1 along c). The plasmon is given for light polarised along c, where the crystal conducts best. With the transitions between bands, the lowest plasmon lies at 17.61 eV, where that polarisation's ε₁ rises through zero and ε₂, with the free electrons' part, is 0.51.", "Up to 8 eV, the mean ε₂ of the transitions between bands has a local peak of 13 at 2.8 eV. For light polarised along c, the ε₂ of the transitions between bands is already over 1 at 0.3 eV, the lowest energy that is looked at, so no onset is given. A clear window, in which it stays under 1 just above the plasmon, is looked for only where the plasmon lies under 5 eV.", "At 633 nm, by axis, ε is −11 + 9.8i along a, −0.85 + 13i along b and −16 + 8.0i along c. Depending on the polarisation, it reflects 70% along a, 48% along b and 82% along c, a contrast of 33 points by the unrounded values.", "The absorption of a small sphere of it in water has no strong, clear peak between 0.5 and 5 eV, but rises to 90 μm² per μm³ by 5 eV. The sphere's plasmon needs ε₁ near −3.5 and a small ε₂.", "From 2.01 eV to 2.81 eV, ε₁ is negative for one polarisation and positive for another, and that is the widest of several such stretches. But to count as hyperbolic it has to be larger in size than ε₂ in both, and no such range is 0.05 eV wide. Within that stretch it comes nearest at 2.24 eV, where ε is −3.2 + 8.5i along a, 4.6 + 14i along b and −7.8 + 6.6i along c."]}, "run_times": {"this_property": ["r²SCAN single point with independent-particle optics (8 atoms, 480 k-points, 52 empty bands): 11 min on 4 vCPUs (AMD EPYC)."]}}